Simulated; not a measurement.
{"formula": "C", "space_group": "Fd-3m", "property": "point defect", "of": {"defect": "Ag on C's site"}, "method": {"name": "DD-RSH-CAM supercell at one k-point, with the atoms relaxed from where r²SCAN left them after a search in PBEsol, and corrected for its size, with r²SCAN's changes of energy in a larger supercell of 280 atoms", "program": "VASP 6.6.1, with our DFT code for the band gap and the permittivities, and pydefect 0.10.1 for the correction", "known_error": "Only four levels of V to Ni in semiconductors were checked, which were 0.5 eV from measured ones on average and up to 1.2; those tests had no larger supercell, no relaxation in the hybrid and no 4d or 5d guest. This method failed a later check on impurities of many sorts, though it would have passed without the cases in Ge. It missed 6 of 24 measured levels, and we allowed at most a fifth. With each missed one put at a band edge, it was off by 19% of the gap on average, and a guess of mid-gap by 28%. That leaves out 82 more, which it hadn't settled or hadn't been run for. Of the 17 in hosts other than Ge it missed 3, and was off by 14%, against that guess's 25%."}, "notes": ["Where Ag has a partly filled d or f shell, its levels are less sure, since its starting structures and spins come from semilocal functionals, and a hybrid too can misplace such a shell.", "Each charge's spin was chosen at a k-point that splits degenerate levels, and in PBEsol unless another came close there, so a higher one may be the true one. Only the nearest neighbours are listed, so longer bonds may be left out.", "The remaining notes are on the crystal's structure and ground state.", "A real form can lie above another if it is made at high pressure or temperature. DFT can also misrank two forms, as r²SCAN puts rutile above anatase, and hcp Co above bcc.", "The gap in r²SCAN is typically 20 to 30% too narrow, by our tests."], "caution": "Some of these results are doubtful; see the notes after them.", "structure": {"origin_choice": 2, "cell": {"a": 3.56}, "sites": [["C", "8a", 0.125, 0.125, 0.125]], "relaxed_in": "r²SCAN", "starting_structure": "a measured one from the Crystallography Open Database"}, "values": {"host_band_gap_eV": 5.57, "stable_charges": null, "transition_levels": [{"charges": "+2/+1", "above_valence_band_eV": 0.6, "below_conduction_band_eV": 4.97}, {"charges": "+1/0", "above_valence_band_eV": null, "below_conduction_band_eV": null}, {"charges": "0/-1", "above_valence_band_eV": null, "below_conduction_band_eV": null}, {"charges": "-1/-2", "above_valence_band_eV": 4.63, "below_conduction_band_eV": 0.94}]}, "ground_state": {"method": "r²SCAN", "program": "our DFT code", "energy_above_hull_meV_per_atom": 113, "magnetic_order": "none"}, "notes_on_the_results": {"notes": ["Charges from +3 to −3 were calculated, in a supercell of 128 atoms whose images lie 10.1 Å apart. There, at one mean-value k-point, away from Γ, VASP relaxed 22 defect structures with PBEsol, and then, with r²SCAN, the best at each charge that the defect held. A relaxation stops, often at its first step in the second functional, once it is predicted to gain under 4 meV more in the first or 8 meV in the second, and that gain is counted. One that runs out of steps may have up to 50 meV left. The size correction (after Kumagai and Oba) uses a static permittivity of 5.8.", "VASP then relaxed the perfect cell and seven of the defect's structures in DD-RSH-CAM, on the same lattice. The perfect cell's atoms hardly moved. The valence-band top is the perfect cell's highest level, moved by r²SCAN's step from its k-point to the true top, and the gap of 5.6 eV is DD-RSH-CAM's by our DFT code. DD-RSH-CAM's share of exact exchange falls from 100% at short range to 17% at long range, which is the inverse of the crystal's electronic permittivity, and is half way between at 0.3 Å.", "At a charge of 0 the relaxation missed a lower structure, that of the next charge, so its levels aren't settled.", "With r²SCAN, VASP also relaxed the states that are stable or nearly so in a larger supercell, of 280 atoms whose images lie 12.8 Å apart, and corrected them likewise. That changed their energies by −0.04 eV at +2, −0.11 eV at +1, −0.14 eV at 0, −0.28 eV at −1 and −0.50 eV at −2. DD-RSH-CAM wasn't run in that cell, and its energies at those charges are given the same changes. A still larger cell might move a level by up to as much again, either way.", "As the Fermi level rises through the gap, the defect's charge seems to go from +2 to +1, then 0, then −1, then −2. (+2/+1) lies 0.60 eV above the valence-band top and 4.97 eV below the conduction-band bottom. (+1/0) isn't settled, and came out 2.18 eV above the valence-band top and 3.39 eV below the conduction-band bottom. (0/−1) isn't settled, and came out 3.07 eV above the valence-band top and 2.50 eV below the conduction-band bottom. (−1/−2) lies 4.63 eV above the valence-band top and 0.94 eV below the conduction-band bottom.", "Counting from the valence-band top, the study from r²SCAN's energies, in HSE06's gap of 5.3 eV, has (+2/+1) at 0.61 eV; (+1/0) at 2.06 eV; (0/−1) at 3.09 eV; (−1/−2) at 4.54 eV. That puts (+2/+1) 4.70 eV, (+1/0) 3.24 eV, (0/−1) 2.21 eV and (−1/−2) 0.76 eV below HSE06's conduction-band bottom.", "At a charge of −2, with one unpaired electron and 69% of the atoms' spin on one Ag and two C, it has 4 C at 1.90 Å, where C had 4 C at 1.54 Å. At a charge of −1, with two unpaired electrons and 59% of the atoms' spin on one Ag and two C, it has 4 C at 1.88 to 1.90 Å, where C had 4 C at 1.54 Å. At a charge of 0, with one unpaired electron and 67% of the atoms' spin on two C and one Ag, it has 4 C at 1.84 to 1.93 Å, where C had 4 C at 1.54 Å. At a charge of +1, with two unpaired electrons and 62% of the atoms' spin on one Ag and two C, it has 4 C at 1.89 Å, where C had 4 C at 1.54 Å. At a charge of +2, with one unpaired electron and 66% of the atoms' spin on two C and one Ag, it has 4 C at 1.90 Å, where C had 4 C at 1.54 Å.", "The defect's own relaxation in DD-RSH-CAM gained 0.01 eV at +3, 0.01 eV at +2, 0.01 eV at +1, 0.01 eV at 0, 0.00 eV at −1, 0.00 eV at −2 and 0.00 eV at −3.", "The following capture's numbers are only for information, and aren't settled, since its level isn't. At a charge of −1 the defect can capture a hole from the valence-band top, which frees 3.07 eV. Its luminescence isn't settled, since with the atoms held the charge of 0 came out below its relaxed state, so these numbers are only for information. The relaxation is −0.08 eV within the cell, and −0.08 eV with the correction for its size, which would put the emission's peak at 3.15 eV.", "In r²SCAN another spin lay about as low at a charge of +1. The hybrid may not have been run with that spin, so such a charge may be more stable than it seems here.", "The functionals r²SCAN and HSE06 agree that this defect can turn positive (a donor level) or negative (an acceptor level), and that it is stable at a charge of +2, +1, 0, −1 and −2. A level counts here however deep it is, and needn't dope the crystal. The defect has no settled list of charges in DD-RSH-CAM. Of the levels that can be compared, (+2/+1) differs most: r²SCAN, HSE06 and DD-RSH-CAM put it 12%, 8% and 11% of the way up their gaps, and differ by 4% of the gap. Levels that aren't settled in DD-RSH-CAM are left out of this comparison, and the functionals may differ more on those. These results aren't independent: each hybrid starts from r²SCAN's structures and spins and tries no other charge, and r²SCAN takes HSE06's band edges.", "Across a series of dopants on C's site in this crystal, r²SCAN, HSE06 and DD-RSH-CAM agree on the trend of the levels that all three give as values. Among 16 dopants, 226 pairs of those levels have the same charges and lie at least 5% of the gap apart in some functional, and all three put 226 of these pairs in the same order. That leaves out any level that one of them doesn't settle, on which they may agree less. On whether a dopant can turn positive, negative, both or neither anywhere in the gap, they agree for 14 of the 15 whose stable charges all three give.", "The remaining notes are on the crystal's structure and ground state.", "Another structure of this formula, a measured one (COD 1200018) in space group R-3m, whose strongest bonds, judged by their lengths, form layers, lies 113 meV per atom below the crystal."]}, "run_times": {"this_property": ["Our DFT code, r²SCAN DFPT permittivity and Born charges with their ground state (2 atoms, 9×9×9 k-mesh, further k-points of its own for the field's response): 3 s on 4 vCPUs (Intel Xeon 6975P-C).", "Our DFT code, RPA@r²SCAN dielectric matrix at one q-point with its ground state (2 atoms, 3×3×3 k-mesh, 101 empty bands, 150 eV screening cutoff): 1 s on 4 vCPUs (AMD EPYC).", "Our DFT code, DD-RSH-CAM single point (2 atoms, 432 k-points): 1 s on 16 vCPUs (AMD EPYC).", "Our DFT code, DD-RSH-CAM's screened stand-in single point with band energies (2 atoms, 432 k-points, bands at 2 k-points): 2 s on 16 vCPUs (AMD EPYC).", "Our DFT code, r²SCAN single point (2 atoms, 9×9×9 k-mesh): 3 s on 4 vCPUs (AMD EPYC).", "Our DFT code, HSE06 single point with band energies (2 atoms, 432 k-points, bands at 2 k-points): 3 s on 16 vCPUs (Intel Xeon).", "Our DFT code, r²SCAN single point with band energies (2 atoms, 12×12×12 k-mesh, bands at 4 k-points): 2 s on 4 vCPUs (AMD EPYC).", "Our DFT code, r²SCAN DFPT Γ-point phonons, permittivity and Born charges with their ground state (2 atoms, 9×9×9 k-mesh, further k-points of its own for the field's response): 4 s on 4 vCPUs (AMD EPYC).", "pydefect, finite-size charge corrections, 38 runs: 2 to 3 s each on 4 vCPUs (AMD EPYC), summing to 81 s.", "Its runs, timed or not, include those on the perfect crystal, and the semilocal search for the defect's structures."]}}